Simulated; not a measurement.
{"formula": "Hf6Co16Ge7", "space_group": "Fm-3m", "property": "magnetocrystalline anisotropy and orbital moments", "method": {"name": "r²SCAN with spin–orbit coupling, by second variation with a local stand-in for r²SCAN's exchange–correlation kernel in the spins' response", "program": "dft", "known_error": "We haven't tested its orbital moments against measurements."}, "notes": ["Orbital moments are means over a site's atoms, within atomic spheres, in second variation, and positive where parallel to the atom's spin.", "The finest k-mesh has 125 points, with 206 empty bands and a smearing of 0.1 eV.", "The remaining notes are on the crystal's structure and ground state.", "r²SCAN puts the magnetic metals Cr, Fe and Co too low in energy beside many of their compounds, so one that has been made can seem unstable, most of all where that element is among its competing phases.", "r²SCAN can give a metal moments that are too large, or that the real one lacks, and can choose the wrong order."], "values": {"anisotropy_constant_MJ_per_m3": null, "orbital_moments_μB": {"spins along a": {"Co1": 0.048, "Co2": 0.054}}}, "structure": {"cell": {"a": 11.497}, "sites": [["Hf", "24e", 0.2932, 0, 0], ["Co", "32f", 0.1202, 0.1202, 0.1202], ["Co", "32f", 0.3267, 0.3267, 0.3267], ["Ge", "4a", 0, 0, 0], ["Ge", "24d", 0, 0.25, 0.25]], "relaxed_in": "r²SCAN", "starting_structure": "a calculated one from the Materials Project"}, "ground_state": {"method": "r²SCAN", "program": "dft", "energy_above_hull_meV_per_atom": 23, "magnetic_order": "antiferromagnetic"}, "notes_on_the_results": {"notes": ["In the calculated order, spins are parallel out to 2.53 Å, and opposed in all of the Co1–Co1 pairs at 2.76 Å and in none at 3.91 Å. An element's sites are numbered as they come in the structure. The real crystal's pattern can be another.", "Spin–orbit coupling is added to the collinear state by second variation. In r²SCAN the spin moments within atomic spheres are Co1 ±0.92, Co2 ±1.26 μB.", "The crystal and its order are cubic, so to second order in the coupling no direction is favoured. The fourth-order constant that is left isn't calculated. In a metal it is usually some hundredths of a MJ/m³, but can be much more where an atom has a large orbital moment."]}, "run_times": {"this_property": ["r²SCAN single point with force-theorem magnetic anisotropy (29 atoms, 5×5×5 k-mesh, spin-polarised): 3.0 min on 16 vCPUs (AMD EPYC)."]}}